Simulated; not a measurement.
{"formula": "FeSc2S4", "space_group": "Fd-3m", "property": "surface energy and band edges", "of": {"face": "(1 1 1)", "termination": "half a plane of Sc, with Fe at 0.76 Å beneath it as cut"}, "method": {"name": "r²SCAN on a slab", "program": "dft", "known_error": "Magnets with a gap are untested, and on ten faces of other crystals ionisation energies were on average 0.8 eV too low in r²SCAN and 0.4 eV off in HSE06, and up to 1.7 and 1.1 too low."}, "notes": ["Those differ slightly, which adds to the error of any difference between the runs, and can by itself fail a check.", "The slab was started in the crystal's magnetic order, and no other was tried at the face.", "The moments are sizes, for each element's outermost atoms, however deep those lie. Each is within a sphere whose radius is about 0.4 of its atom's shortest bond, so a change in that bond at the face changes the value by that alone.", "The cut leaves half of one plane on each side, and a face that ends in a whole plane can have very different values.", "The cut breaks 6.3 Sc–S (2.58 Å) and 4.2 Fe–S (2.35 Å) bonds per nm², for the two new faces together.", "The slab's atoms weren't shaken in DFT, so any distortion that orders the orbitals at the face may have been missed. In our tests with a U on six faces whose ions have a choice of orbitals, shaking lowered two surface energies, by 12 and 23%.", "The slab is bare and stoichiometric. A learned potential (PET-OMat) chose its cut and starting positions, from which r²SCAN relaxed it, with its middle held. A reconstruction may have been missed.", "The remaining notes are on the crystal's structure and ground state.", "r²SCAN can choose the wrong magnetic order, or give one to a crystal that really has none."], "caution": "Some of these results are doubtful; see the notes after them.", "structure": {"origin_choice": 2, "cell": {"a": 10.501}, "sites": [["Fe", "8a", 0.125, 0.125, 0.125], ["Sc", "16d", 0.5, 0.5, 0.5], ["S", "32e", 0.2544, 0.2544, 0.2544]], "relaxed_in": "r²SCAN", "starting_structure": "a measured one from the Crystallography Open Database", "slab": {"atoms": 84, "thickness_A": 18.2, "surface_cell": {"a": 7.41, "b": 12.9, "gamma": 90.0}}}, "values": {"surface_energy_J_per_m2": 0.73, "ionisation_energy_eV": 4.21, "electron_affinity_eV": 3.99, "gap_at_face_eV": 0.22, "tensile_surface_stress_averaged_over_directions_N_per_m": 0.1, "outer_atoms_move_out_from_slab_middle_A": {"Sc": -0.46}, "moment_within_spheres_of_topmost_atoms_μB": {"Fe": 3.41}, "their_moment_within_spheres_in_the_crystal_μB": {"Fe": 3.34}}, "ground_state": {"method": "r²SCAN", "program": "dft", "energy_above_hull_meV_per_atom": 29, "magnetic_order": "antiferromagnetic"}, "notes_on_the_results": {"notes": ["Relaxing forms new Fe–S bonds of 2.54 Å in place of severed ones.", "It moves Fe atoms by up to 2.0 Å, so the values are of a face that has rearranged, and may no longer end as it was cut.", "A calculation of the band edges in HSE06 failed.", "The final run, on a finer mesh than the relaxation's, leaves forces of up to 0.10 eV/Å, so the moves are rough.", "The remaining notes are on the crystal's structure and ground state.", "In its magnetic order, a distortion strains the crystal by up to 0.5% and shifts atoms by up to 0.02 Å, which is averaged out in the structure that is given.", "Calculated moments can open a gap as narrow as this crystal's in one that is really a metal, as r²SCAN's do in TaSe₂, though a real gap may also be wider."]}, "run_times": {"this_property": ["The learned potential PET-OMat, first guess at the structure, which DFT may not use (28 atoms): 9 s on 4 vCPUs (Intel Xeon).", "The learned potential PET-OMat, screening and relaxations of candidate slabs, 4 runs: from 72 s (at most 96 atoms, 1 face) to 5.4 min (at most 200 atoms, 3 faces) on 16 vCPUs (AMD EPYC), summing to 11 min.", "r²SCAN single point, 18 runs (spin-polarised): from 27 s (28 atoms, 60 k-points) to 12 min (112 atoms, 8 k-points, cell with vacuum) on 16 vCPUs (AMD EPYC), summing to 54 min.", "r²SCAN single point, 2 runs (spin-polarised, cell with vacuum): 5.9 min (112 atoms, 32 k-points) and 8.1 min (84 atoms, 48 k-points) on 32 vCPUs (AMD EPYC).", "r²SCAN relaxation in a fixed cell, 6 runs (spin-polarised, cell with vacuum): from 2.9 min (56 atoms, 9 k-points, 6 steps) to 13 min (112 atoms, 6 k-points, 7 steps) on 16 vCPUs (AMD EPYC), summing to 35 min.", "r²SCAN single point with band energies, 3 runs (spin-polarised): from 27 s (28 atoms, 32 k-points, bands at 1 k-point) to 16 min (112 atoms, 8 k-points, bands at 17 k-points, cell with vacuum) on 16 vCPUs (AMD EPYC), summing to 24 min.", "r²SCAN single point with band energies (28 atoms, 18 k-points, bands at 1 k-point, spin-polarised): 49 s on 4 vCPUs (AMD EPYC).", "r²SCAN single point with band energies (84 atoms, 48 k-points, bands at 14 k-points, spin-polarised, cell with vacuum): 7.4 min on 32 vCPUs (AMD EPYC).", "HSE06 single point with band energies (28 atoms, 18 k-points, bands at 2 k-points, spin-polarised): 95 s on 32 vCPUs (AMD EPYC).", "HSE06 single point, with its SCF unconverged, 2 runs (56 atoms, 6 k-points, spin-polarised, cell with vacuum): 9.8 to 16 min each on 32 vCPUs (AMD EPYC).", "HSE06 single point, unfinished (56 atoms, 6 k-points, spin-polarised, cell with vacuum): 5.0 h on 32 vCPUs (AMD EPYC).", "r²SCAN relaxation in a fixed cell (84 atoms, 20 k-points, spin-polarised, cell with vacuum, 5 steps): 3.8 h on 16 vCPUs (AMD EPYC).", "HSE06 single point (56 atoms, 6 k-points, spin-polarised, cell with vacuum): 17 min on 16 vCPUs (AMD EPYC).", "Together these used 285 vCPU-hours.", "These runs were for 4 cuts of its faces together."]}}